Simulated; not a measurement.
{"property": "XPS core-level shifts at a defect", "host": "rhombohedral LaAlO₃", "formula": "LaAlO3", "space_group": "R-3c", "defect": "an interstitial H", "symbol": "H_i(+1)", "charge": 1, "series": ["Core-level shifts of the host's atoms around an interstitial guest in rhombohedral LaAlO₃"], "method": "Every value is calculated by DFT, and not measured, in the plane-wave PAW program VASP 6.6.1. The cell has 160 sites, on a lattice from r²SCAN in our DFT code, with one mean-value k-point, a cutoff of 410 eV and the PAW files Al_GW, H, La and O. The start is the lowest state of this charge in an earlier search of many sites, shapes and spins, in r²SCAN and HSE06. Its relaxation is in the meta-GGA r²SCAN, as a closed shell. That state's bonds, charges and core levels are used to choose at most three atoms, within 5.5 Å of the defect. On that structure, r²SCAN, the screened hybrid HSE06 and the GGA PBEsol give each one's binding energy as the difference of two total energies (ΔSCF), without and with a whole core hole. Its electron leaves the cell, the valence electrons relax, and the atoms and the other core electrons are held. The hole has no spin, and there is no spin–orbit coupling. Such an energy holds a constant of the PAW file, so only its shift is given, from a reference in the same supercell. Our own code aligns each cell with the perfect one by its far atoms' core levels, and takes out the potential of a charged defect's images, as Kumagai and Oba's point charges (Phys. Rev. B 89, 195205) in the crystal's calculated static permittivity. Bader charges are from critic2, with the smooth valence density summed in the whole density's basins, so they can differ from all-electron ones. The warm-ups start from neutral atoms' density, which in a charged cell draws a harmless warning from VASP's mixer (BRMIX).", "definitions": "A positive shift is to a higher binding energy. It's that between two peaks of one sample, with one Fermi level, in the limit of few defects. A defect that moves the Fermi level also moves all the peaks together, which isn't counted. A charged defect's own potential is counted, with no screening by free carriers or by a nearby defect of the other sign. The initial-state part is from the Kohn–Sham core level in the ground state, and the screening part is the rest, which is negative where the electrons screen the hole better than at the reference. The final state is the one that an SCF with a closed shell reached, and there are no satellites, widths or intensities. Few atoms lie beside a dilute defect, so a shift doesn't show that its peak could be seen. A small v is a vacancy.", "lab_check": "This method missed its lab check, whose mark was a mean miss of 25%. On 36 shifts of a host's atom with one or two known bonds changed, r²SCAN's mean miss was 0.63 eV, or 56% of the measured shifts' mean size (59% in HSE06 and 52% in PBEsol). Of the 34 that were measured at 0.3 eV or more, it gave 33 the right sign and 1 almost no shift, but it gave the smaller shift of Si–H in silicon the wrong sign. All are lines of O, C, Si, Ge or As, so no metal's line was checked, and none was measured at a lone defect in a bulk crystal. They are of the same bond at a surface, at an interface or in a film, where its strain, screening and charge differ. Our shift was too large in 13 of the 14 where our defect was charged (mostly O–H), and too small in 15 of the 22 where it was neutral. On 6 shifts between two forms of a guest, mostly in heavily doped or implanted samples, r²SCAN's mean miss was 2.55 eV (89%), with every sign right. Most of that miss is from two shifts in SiO₂ between forms of opposite charge, which it made about 2.5 times too large.", "known_error": "In our tests in r²SCAN, a cell about twice as large moved 35 shifts at 16 charged defects by a mean 0.02 eV (1.5% of their mean size) and at most 0.08, and 12 shifts at 6 neutral ones by a mean 0.04 eV (6%) and at most 0.15, at a deep defect in silicon. A cutoff of 600 eV with harder PAW files for the light elements moved 20 shifts by a mean 0.01 eV (0.7%). Like atoms' core levels in the perfect cells differ by up to 0.04 eV, and mostly by under 0.01, so a shift of under 0.1 eV means little. Searching 61 defects again, with three times the random moves, found a lower state at 7 of their 183 stable charges (4%).", "notes": ["H has no core level.", "In our tests on a few gas molecules, the frozen core of this PAW file for Al put two Al 2p shifts a mean 0.15 eV (12%) off all-electron ΔSCF's in PySCF."], "lines": [{"line": "O 1s", "atom": "O2", "which": "an O that is bonded to H, and is on or near a site of its own, 1.0 Å from the nearest part of the defect", "neighbours_in_r²SCAN": "1 H at 0.98 Å, 2 Al at 1.97 to 2.07 Å and 4 La at 2.56 to 3.01 Å", "Bader_charge_in_r²SCAN_e": -1.48, "against": "the line of O in the perfect crystal", "shift_eV": {"r²SCAN": 2.48, "HSE06": 2.48, "PBEsol": 2.27}, "agreement_between_methods": "The three methods agree on the sign. They span 0.21 eV, or 9% of their mean size.", "parts_in_r²SCAN_eV": {"initial_state": 1.95, "screening": 0.53}, "alignment_and_images_included_in_r²SCAN_eV": 0.13, "reference_sites_in_r²SCAN": [{"neighbours": "2 Al at 1.90 Å and 4 La at 2.52 to 2.85 Å", "Bader_charge_e": -1.55}]}, {"line": "Al 2p", "atom": "Al4", "which": "of the Al at and around the defect, the one with the largest initial-state shift, which is on or near a site of its own, 2.0 Å from the nearest part of the defect", "neighbours_in_r²SCAN": "6 O at 1.81 to 2.07 Å", "Bader_charge_in_r²SCAN_e": 2.51, "against": "the line of Al in the perfect crystal", "shift_eV": {"r²SCAN": 0.36, "HSE06": 0.37, "PBEsol": 0.33}, "agreement_between_methods": "The three methods agree on the sign. They span 0.04 eV, or 11% of their mean size.", "parts_in_r²SCAN_eV": {"initial_state": 0.36, "screening": 0.0}, "alignment_and_images_included_in_r²SCAN_eV": 0.13, "reference_sites_in_r²SCAN": [{"neighbours": "6 O at 1.90 Å", "Bader_charge_e": 2.52}]}], "structure_in_r²SCAN": {"shape": "One H lies between the sites, with 1 O at 0.98 Å.", "largest_force_eV_per_Å": 0.03, "triplet_above_the_closed_shell_at_this_structure_and_k_point_eV": 4.54, "nearest_and_most_shifted_atoms": {"columns": "atom, x, y and z (Å from the defect's middle), Bader charge (e), and initial-state shift (eV; Al 2p, La 3d and O 1s) from its own site in the perfect crystal, or for one of the defect's own atoms from its reference", "rows": ["H1 0.000 0.000 0.000 +0.60 –", "O2 -0.707 -0.134 0.671 -1.48 +1.95", "O3 0.730 -0.647 -1.401 -1.54 +0.43", "Al4 -0.538 -1.813 -0.530 +2.51 +0.36", "O5 0.863 1.994 0.534 -1.56 +0.14", "Al6 -0.504 1.496 1.751 +2.52 +0.22", "La7 -0.552 1.551 -1.689 +2.13 +0.04", "La8 2.304 -0.129 0.657 +2.14 +0.07", "O9 0.863 -2.326 0.637 -1.56 +0.13", "O10 -1.909 -1.040 -1.576 -1.56 +0.14", "O11 0.784 0.540 2.775 -1.56 +0.10", "O12 -1.802 2.328 0.643 -1.56 +0.09", "O13 -1.797 -2.628 0.551 -1.56 +0.18", "O14 2.381 1.471 -1.623 -1.55 +0.04", "La15 -3.266 -0.119 0.601 +2.17 +0.23", "La16 -0.492 -1.696 2.836 +2.16 +0.16", "Al17 2.163 -0.103 -2.638 +2.52 +0.22", "O18 -0.292 -3.219 -1.639 -1.56 +0.27", "O19 -0.691 2.970 -3.743 -1.54 +0.21"]}, "primitive_cell_Å": ["-2.6844 1.5498 4.3704", "-2.6844 -1.5498 -4.3704", "0.0000 -3.0997 4.3704"], "supercell_matrix": [[-1, 1, -1], [-1, 1, 3], [3, 1, -1]], "nearest_image_Å": 13.1}, "run_times": ["r²SCAN relaxation in VASP, with core levels and a triplet's single point (161 atoms): 3,029 s on 16 vCPUs (AMD EPYC).", "r²SCAN relaxation of the perfect cell in VASP, with core levels (160 atoms): 335 s on 16 vCPUs (Intel Xeon).", "r²SCAN single point in VASP, and its Bader charges in critic2, 2 runs (160 to 161 atoms): 338 to 383 s each on 16 vCPUs (AMD EPYC, Intel Xeon).", "r²SCAN single points without a core hole and with each, in VASP, from a semilocal warm-up, 3 runs (160 to 161 atoms): 584 to 2,701 s each on 16 vCPUs (AMD EPYC, Intel Xeon).", "HSE06 single point without a core hole, in VASP, from a semilocal warm-up, 2 runs (160 to 161 atoms): 1,632 to 1,939 s each on 16 vCPUs (AMD EPYC).", "HSE06 single point with a core hole, in VASP, from a semilocal warm-up, 4 runs (160 to 161 atoms): 1,308 to 2,111 s each on 16 vCPUs (AMD EPYC, Intel Xeon).", "PBEsol single points without a core hole and with each, in VASP, from a semilocal warm-up, 3 runs (160 to 161 atoms): 439 to 498 s each on 16 vCPUs (AMD EPYC).", "PBEsol single point without a core hole, in VASP, from a semilocal warm-up (160 atoms): 353 s on 16 vCPUs (AMD EPYC)."]}